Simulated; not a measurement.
{"formula": "BiGaSnO5", "space_group": "C2/c", "property": "spin–orbit splittings at the band edges", "method": {"name": "r²SCAN with spin–orbit coupling", "program": "dft", "known_error": "In our tests on 11 semiconductors with no atom heavier than tellurium, r²SCAN's split-off energies were typically 5% under the measured ones (in Carrier and Wei, arXiv:cond-mat/0403409), while its gaps are usually too narrow, and its spin splittings have had only one test against measurement (Sakano et al., arXiv:1205.3005)."}, "notes": ["The bands, and so the gap, were made self-consistent with spin–orbit coupling, with no atom moved.", "The crystal has an inversion, which with time reversal keeps every level twofold, so no band's spins are split.", "The remaining notes are on the crystal's structure and ground state.", "With spin–orbit coupling a gap in r²SCAN is usually too narrow, so it needn't be nearer the real one than the gap without."], "structure": {"cell": {"a": 6.805, "b": 9.292, "c": 7.356, "beta": 113.64}, "sites": [["Bi", "4e", 0, 0.3271, 0.25], ["Ga", "4e", 0, 0.6787, 0.25], ["Sn", "4a", 0, 0, 0], ["O", "4e", 0, 0.086, 0.25], ["O", "8f", 0.111, 0.2085, 0.6067], ["O", "8f", 0.1865, 0.4462, 0.9302]], "relaxed_in": "r²SCAN", "starting_structure": "a calculated one from the Alexandria database"}, "values": {"r²SCAN_gap_without_the_coupling_eV": 2.43, "r²SCAN_gap_with_the_coupling_eV": 2.04, "valence_top_at": "Γ", "conduction_bottom_at": "Γ", "valence_spin_splitting_meV": 0, "valence_spin_splitting_coefficient_α_eV_Å": 0, "conduction_spin_splitting_meV": 0, "conduction_spin_splitting_coefficient_α_eV_Å": 0}, "ground_state": {"method": "r²SCAN", "program": "dft", "energy_above_hull_meV_per_atom": 61, "magnetic_order": "none"}, "notes_on_the_results": {"notes": ["Without the coupling, neither edge is a threefold level that lies clear of the other bands, so no split-off energy is given.", "The remaining notes are on the crystal's structure and ground state.", "Without spin–orbit coupling, a wide gap in r²SCAN of an oxide of Bi is typically within about 10% of the measured edge of absorption."]}, "run_times": {"this_property": ["r²SCAN+SOC single point with band energies (16 atoms, 45 k-points, with a search for the band edges over many further k-points): 22 s on 16 vCPUs (AMD EPYC)."]}}